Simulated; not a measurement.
{"formula": "C14H12ClCuN2O4", "space_group": "C2/c", "property": "orbital make-up of the electronic states", "method": {"name": "r²SCAN+rVV10, with Löwdin's projections of the states", "program": "our DFT code", "known_error": "In our tests on 61 crystals, our DFT code and VASP agreed within 0.05 eV on a centre and 1 point on a share nine times in ten, but another choice of orbitals often changes a share by 10 to 60% of itself, and typically moves a centre by 0.1 eV, or by 0.3 for an early metal's d and 0.7 for a metal's p."}, "notes": ["Our DFT code projects the states on free atoms' orbitals, made orthogonal by Löwdin's method, and our own script averages over energy, so counts and shares are approximate.", "A shell's centre is the mean energy of the middle 80% of its filled states, over all its element's atoms, and its marks are the means around their 10% and 90% points. Its count includes its share of the bonds, so a formally empty shell has one too.", "Energies are from the valence-band top, and states are counted down to −12 eV. A shell may have gaps between its marks, so its centre is a mean and needn't be a level. Weight in a distant band can pull a mark far out, and the centre too.", "The shares of the highest filled and the lowest empty state are means over any states that are degenerate with them. Those within 0.3 eV can differ, since a flatter band nearby can outweigh that state.", "The rest of the states lies in shells that aren't named, such as most elements' outer s, or in no orbital, as between the atoms. Most metals' empty p shells aren't projected on, so their neighbours' counts and shares take in part of that weight.", "The remaining notes are on the crystal's structure and ground state.", "r²SCAN binds monovalent Cu in halides too weakly against divalent Cu and the metal, by 0.3 to 0.5 eV for each Cu atom in our tests against measurement. So it makes the real CuCl, CuBr and CuI unstable, and halides with less Cu too stable.", "r²SCAN+rVV10 puts Cu's and Ag's filled d levels too high, so such a compound's gap is typically 0.6 to 1.1 eV too narrow, and can close."], "caution": "Some of these results are doubtful; see the notes after them.", "structure": {"cell": {"a": 11.123, "b": 11.442, "c": 10.784, "beta": 105.36}, "sites": [["N", "8f", 0.0996, 0.0043, 0.4138], ["H", "8f", 0.0502, 0.3965, 0.9379], ["H", "8f", 0.0532, 0.1699, 0.8766], ["H", "8f", 0.0618, 0.3859, 0.4727], ["H", "8f", 0.1516, 0.1731, 0.4691], ["H", "8f", 0.182, 0.2399, 0.0902], ["H", "8f", 0.212, 0.3827, 0.3159], ["Cu", "4e", 0, 0.0573, 0.25], ["C", "8f", 0.0237, 0.4435, 0.5336], ["C", "8f", 0.1071, 0.1096, 0.9471], ["C", "8f", 0.1629, 0.0826, 0.4998], ["C", "8f", 0.1674, 0.3899, 0.7265], ["C", "8f", 0.1787, 0.1483, 0.065], ["C", "8f", 0.237, 0.0511, 0.6196], ["C", "8f", 0.2465, 0.067, 0.1523], ["O", "8f", 0.1187, 0.4772, 0.6465], ["O", "8f", 0.1402, 0.2879, 0.7045], ["Cl", "4e", 0, 0.2589, 0.25]], "relaxed_in": "r²SCAN+rVV10", "starting_structure": "a measured one from the Crystallography Open Database"}, "values": {"filled_shells": {"N 2p": {"electrons_per_atom": 3.2, "centre_eV": -5.78, "lower_mark_eV": -8.6, "upper_mark_eV": -3.3}, "H 1s": {"electrons_per_atom": 0.6, "centre_eV": -6.84, "lower_mark_eV": -10.2, "upper_mark_eV": -4.2}, "Cu 3d": {"electrons_per_atom": 9.7, "centre_eV": -0.91, "lower_mark_eV": -3.0, "upper_mark_eV": -0.1}, "C 2p": {"electrons_per_atom": 2.4, "centre_eV": -6.38, "lower_mark_eV": -9.6, "upper_mark_eV": -3.0}, "O 2p": {"electrons_per_atom": 4.3, "centre_eV": -5.5, "lower_mark_eV": -9.2, "upper_mark_eV": -2.9}, "Cl 3p": {"electrons_per_atom": 5.7, "centre_eV": -2.33, "lower_mark_eV": -3.5, "upper_mark_eV": -0.7}}, "shares_within_0.3_eV_of_the_valence_band_top_percent": {"Cu 3d": 70, "Cl 3p": 16, "N 2p": 5, "C 2p": 2, "the rest": 7}, "shares_within_0.3_eV_of_the_conduction_band_bottom_percent": {"C 2p": 61, "N 2p": 19, "O 2p": 14, "Cu 3d": 2, "H 1s": 1, "the rest": 4}, "shares_of_the_highest_filled_state_percent": {"Cu 3d": 69, "Cl 3p": 16, "N 2p": 6, "C 2p": 2, "the rest": 7}, "shares_of_the_lowest_empty_state_percent": {"C 2p": 61, "N 2p": 21, "O 2p": 13, "Cu 3d": 1, "H 1s": 1, "the rest": 5}}, "ground_state": {"method": "r²SCAN+rVV10", "program": "our DFT code", "energy_above_hull_meV_per_atom": 253, "magnetic_order": "none"}, "notes_on_the_results": {"notes": ["What a shell has below the lowest energy that is counted, as in the 2s bands of N, O and F, is left out, so its count can be short. That limit may run through a band here, so the marks and centres of H 1s may depend on it.", "The remaining notes are on the crystal's structure and ground state.", "Its volume ends 5% smaller than in the measured structure from which it began. The calculation leaves out thermal and zero-point expansion."]}, "run_times": {"this_property": ["Our DFT code, r²SCAN+rVV10 single point with density of states (68 atoms, 48 k-points, 294-point k-mesh for the density of states): 2.2 min on 16 vCPUs (AMD EPYC)."]}}